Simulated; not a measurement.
{"formula": "SmScO3", "space_group": "Pnma", "property": "relaxed structure and ground state", "method": {"name": "HSEsol", "program": "our DFT code", "in_general": "The crystal is relaxed with density functional theory in our DFT code, a plane-wave PAW code, using HSEsol, a hybrid of PBEsol with a quarter of exact exchange at short range, with spin. DFT starts from a learned potential's guess (PET-MAD or PET-OMat) where that lies near the starting structure, and from the starting structure too where the guess goes far. A few collinear magnetic orders are tried wherever a moment survives, and the relaxation keeps the starting symmetry unless such an order lowers it. All this is at 0 K, for perfectly ordered crystals, without zero-point energy, spin–orbit coupling, a Hubbard U or long-range dispersion forces. Here r²SCAN relaxes each crystal first and searches its magnetic orders. HSEsol then relaxes it again on a coarser k-mesh, and its energy is corrected to the usual mesh by the change that r²SCAN shows between the two. In HSE06, where we tested it, that leaves an error of about 2 meV per atom in an insulator, and up to 20 in a metal. Where both functionals give a crystal no moments and a gap of over 0.15 eV, and r²SCAN shows that the coarser mesh displaces its structure, that is corrected in the same way.", "caveats": ["Holding 4f in the core can leave false steps in formation energy against La and Lu, which keep it in the valence. We haven't measured them in HSEsol. A frozen 4f shell overstates the lanthanides' contraction. In our r²SCAN tests against measured cells, insulators' volumes were typically 2% too large with Pr or Nd and 1 to 2% too small with Dy to Tm, against 0.5% too large with Y, La or Lu.", "HSEsol keeps HSE06's screening length, which HSE06's authors chose partly by its agreement with 13 solids' measured band gaps, and this crystal may have been among them.", "Our PAW files hold the 4f electrons of Sm in the core, as those of a trivalent ion, so its 4f moments and levels are left out unless a method treats that shell by name."]}, "notes": ["Sm is calculated as trivalent, with its 4f electrons held in the core, so their moment and levels are left out. Its PAW file is pslibrary's, regenerated by Quantum ESPRESSO 7.5's atomic code with an added f projector that was set by agreement with VASP.", "Holding 4f in the core can leave false steps in formation energy against La and Lu, which keep it in the valence. We haven't measured them in HSEsol. A frozen 4f shell overstates the lanthanides' contraction. In our r²SCAN tests against measured cells, insulators' volumes were typically 2% too large with Pr or Nd and 1 to 2% too small with Dy to Tm, against 0.5% too large with Y, La or Lu."], "structure": {"cell": {"a": 5.721, "b": 7.892, "c": 5.466}, "sites": [["Sm", "4c", 0.0601, 0.25, 0.4818], ["Sc", "4a", 0, 0, 0], ["O", "4c", 0.454, 0.25, 0.6168], ["O", "8d", 0.1984, 0.5616, 0.6964]], "relaxed_in": "HSEsol", "starting_structure": "a measured one from the Crystallography Open Database", "before_relaxation": {"space_group": "Pnma", "cell": {"a": 5.762, "b": 7.967, "c": 5.534}, "sites": [["Sm", "4c", 0.0569, 0.25, 0.4854], ["Sc", "4a", 0, 0, 0], ["O", "4c", 0.4512, 0.25, 0.6118], ["O", "8d", 0.1944, 0.5606, 0.6986]]}}, "values": {"volume_Å3_per_atom": 12.34, "density_g_per_cm3": 6.55, "formation_energy_eV_per_atom": -3.769, "band_gap_eV": 6.26, "least_direct_gap_eV": 6.26, "magnetic_order_without_4f_moments": "none"}, "measured": ["Measured at an unlisted temperature: a = 5.762 Å, b = 7.967 Å and c = 5.534 Å (Liferovich and Mitchell, Journal of Solid State Chemistry 177, 2188, 2004; COD 1532830). The relaxed volume is 2.9% smaller. In the measured cell, the relaxed fractional coordinates put every atom within 0.04 Å of its measured place."], "notes_on_the_results": {"notes": ["Relaxed SmScO₃: space group Pnma, 20 atoms in the primitive cell, 12.34 Å³ per atom, 6.55 g/cm³", "Neighbours: Sm has 8 O at 2.28 to 2.84 Å [1 more O at 3.33 Å]. Sc has 6 O (2 at 2.07 and 4 at 2.09 Å) [ScO₆ octahedron]. O1 has 2 Sc at 2.09 Å and 2 Sm at 2.28 and 2.37 Å. O2 has 2 Sc at 2.07 and 2.09 Å (144° apart) and 3 Sm (1 at 2.31, 1 at 2.56 and 1 at 2.84 Å). The shortest Sm–Sc distance is 3.20 Å, Sm–Sm 3.82 Å and Sc–Sc 3.95 Å.", "Formation energy: −3.769 eV per atom, from rhombohedral Sm (space group R-3m), hcp Sc (space group P6_3/mmc, ferromagnetic in the lowest state that our search found in HSEsol, unlike the real metal) and O₂ molecules.", "Magnetism: no moments. Sm's 4f moment is left out, since its 4f electrons are held in the core.", "r²SCAN had relaxed the crystal to 12.68 Å³ per atom.", "Band gap (HSEsol): 6.26 eV, direct, at Γ. On this structure r²SCAN's gap is 5.08 eV, and direct."]}, "run_times": {"this_calculation": ["Our DFT code, r²SCAN single point, 4 runs (20 atoms): from 7 s (18 k-points) to 26 s (150 k-points) on 4 vCPUs, summing to 62 s.", "Our DFT code, r²SCAN relaxation (20 atoms, 36 k-points, 5 steps): 10 s on 4 vCPUs (AMD EPYC 9R45).", "Our DFT code, HSEsol relaxation (20 atoms, 18 k-points, 6 steps): 3.6 min on 16 vCPUs (Intel Xeon).", "Our DFT code, r²SCAN single point with band energies (20 atoms, 36 k-points, bands at 70 k-points): 10 s on 16 vCPUs (Intel Xeon).", "Our DFT code, r²SCAN single point with band energies (20 atoms, 36 k-points, bands at 5 k-points): 6 s on 4 vCPUs (AMD EPYC).", "Our DFT code, HSEsol single point (20 atoms, 24 k-points): 25 s on 16 vCPUs (AMD EPYC).", "Together these used 72 vCPU-minutes."]}}